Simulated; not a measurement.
{"formula": "KTl2MnCl6", "space_group": "P-1", "property": "band gap", "method": {"name": "HSE06, without phonons or spin–orbit coupling, but for the values that name the coupling", "program": "dft", "known_error": "In our tests on 44 magnetic insulators of 3d metals, HSE06 missed the measured gap, mostly an edge of absorption, by 0.7 eV on average, and was usually too wide."}, "notes": ["The least direct gap is taken within one spin.", "That is with the moments along c, and is only an estimate, since a magnet's band edges may be other states in the two methods.", "Coordinates of k are in the reciprocal axes of the conventional cell.", "The remaining notes are on the crystal's structure and ground state.", "r²SCAN+U+rVV10 can choose the wrong magnetic order, or give one to a crystal that really has none."], "caution": "The crystal's structure or ground state is in some doubt; see the notes after the results.", "structure": {"cell": {"a": 7.667, "b": 7.302, "c": 6.728, "alpha": 118.85, "beta": 87.92, "gamma": 118.16}, "sites": [["K", "1a", 0, 0, 0], ["Tl", "2i", 0.284, 0.501, 0.7595], ["Mn", "1f", 0.5, 0, 0.5], ["Cl", "2i", 0.207, 0.9384, 0.3214], ["Cl", "2i", 0.3338, 0.5282, 0.2913], ["Cl", "2i", 0.3592, 0.0028, 0.8069]], "relaxed_in": "r²SCAN+U+rVV10 (U = 1.7 eV on Mn)", "starting_structure": "a calculated one from the Alexandria database"}, "values": {"band_gap_eV": 1.79, "gap_type": "between opposite spins", "valence_top_at": "zone-boundary point k = (0, 0, 0.5)", "conduction_bottom_at": "zone-boundary point k = (0.5, 0, −0.5)", "least_direct_gap_eV": 1.88, "least_direct_gap_at": "zone-boundary point k = (0.5, 0, −0.5)", "band_gap_with_spin_orbit_eV": 1.79, "sizes_of_the_largest_moments_within_atomic_spheres_μB": {"Mn": 3.72}}, "ground_state": {"method": "r²SCAN+U+rVV10", "program": "dft", "energy_above_hull_meV_per_atom": 80, "band_gap_eV": 0.86, "band_gap_with_spin_orbit_eV": 0.86, "magnetic_order": "ferromagnetic", "kind_of_order_is_decided_in_this_method": false}, "notes_on_the_results": {"notes": ["The valence top is in the minority spin, and the conduction bottom in the other.", "Spin–orbit coupling doesn't change the gap in r²SCAN+U+rVV10 on this structure, and so is taken not to change HSE06's.", "The remaining notes are on the crystal's structure and ground state.", "The magnetic order is undecided, since the lowest states are too close to rank with confidence.", "The gap depends on the order: in r²SCAN+U+rVV10 and on the same k-points, another state, with opposed spins and no net moment, has a gap that is 0.08 eV wider."]}, "run_times": {"this_property": ["HSE06 single point with band energies (10 atoms, 3×3×3 k-mesh, bands at 8 k-points, spin-polarised): 45 s on 16 vCPUs (Intel Xeon)."]}}